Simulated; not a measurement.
{"property": "adsorption energy", "adsorbate": "MoO2Cl2", "adsorbate_name": "dichlorodioxomolybdenum", "adsorbate_formula": "Cl2MoO2", "surface": "bare Au(111)", "series": ["Adsorption of MoO2Cl2 on the close-packed faces of bare metals, changing the metal"], "definition": "The energy of the slab with one adsorbate, less those of the relaxed clean slab and the free adsorbate, so that a negative one means binding. It has no zero-point, thermal or spin–orbit term.", "method": "Plane-wave PAW DFT, with a dipole correction and Gaussian smearing of 0.2 eV, extrapolated to none. r²SCAN+rVV10 relaxed the slabs at a cutoff of 570 eV with a shifted 2×2 mesh, and their energies are single points with a shifted 4×4 mesh. rev-vdW-DF2 and vdW-DF2 each relaxed the lowest structure and its references again, with no search of its own (so a looser form may be lower in it) and with the slab scaled to its own lattice, at 510 eV (570 for vdW-DF2). The free adsorbate is in a box, at Γ with 0.01 eV of smearing. The DFT code's cutoffs are the middle of a smooth edge, and its single points have its search for lower electronic states. The slab's runs have no spin, and that with the adsorbate was tested for a magnetic state.", "slab": "The slab was cut from the bulk crystal, with 4 atomic layers. The lowest 2 are held at the bulk's places. Its cell has 64 Au, and one adsorbate on one side, which is 0.86 per nm².", "search": "The learned potential PET-MAD with D3 and another learned potential proposed poses from 208 starts and 48 further moves. DFT took a few steps in 10 trials, and went on to relax 4. The search was for the whole molecule, and didn't look for its reactions, whose products may lie much lower. Starts were put in contact, so a barrier may lie between the gas and a structure here.", "known_errors": "Against 16 measured energies of NH₃ and small organic molecules on Cu, Ag, Au and Pt, r²SCAN+rVV10 failed our check. It missed them by 0.22 eV on average (31% of their mean), always binding too strongly, and changes between like cases by 0.22 eV (42%). The other methods' errors in the energies were 11% in rev-vdW-DF2, 34% in vdW-DF2 and 55% in RPBE (4 cases). None of those adsorbates had Cl or Mo. Against the RPA on its own structures, on Cu, Ru, Mo and TiN, r²SCAN+rVV10 bound molecules more strongly by 0.42 eV on average (44%, in 38 cases), and atoms and radicals by 0.45 eV (12%, in 17). rev-vdW-DF2 did so by 21% and 13%. In 70 random cases, two searches that were at least as thorough as this one differed by over 0.05 eV in five (by up to 1.2 eV, or about 50%), and in a sixth only one of them found a minimum with the molecule whole. So a lower structure is missed in a few per cent or more. In 25 cases, 1.3 to 2 times the area moved the energy by 0.02 eV on average (1%), and 0.19 at most. On ten metallic faces two more held layers moved CO's and O's energies by 0.06 eV on average (2%), and by 0.13 at most.", "notes": ["The slab lacks the real face's herringbone reconstruction."], "adsorption_energy_eV": {"r²SCAN+rVV10": -0.66, "rev-vdW-DF2": -0.45, "vdW-DF2": -0.43}, "agreement": "The 3 functionals agree on the sign. They span 0.23 eV, or 35% of r²SCAN+rVV10's value.", "log10_of_the_desorption_rate_per_s": {"about": "Only an estimate, which takes the binding energy for the barrier. Its prefactor of 1e16 per second is assumed, and could be off by two or three powers of ten. Each 0.1 eV of error in the energy is about another, and r²SCAN+rVV10 mostly binds too strongly, so the true rate is probably higher, and may lie outside the range. A reaction may come first.", "150 °C": {"r²SCAN+rVV10": 8, "range_over_the_functionals": [8, 11]}, "300 °C": {"r²SCAN+rVV10": 10, "range_over_the_functionals": [10, 12]}}, "in_r²SCAN+rVV10": {"geometry": {"about": "A bond here is a distance within 0.4 Å of the sum of two covalent radii, or 0.3 Å with H, and a partial one within about 0.7 Å.", "binding": "Its O is near enough to the surface's Au for a long or partial bond.", "bonds_to_the_surface": {"adsorbate O (which had bonds to 1 Mo) to surface Au": {"ang": [2.63], "bond_index_ICOBI": [0.06]}}, "height_of_its_lowest_O_over_the_outermost_Au_ang": 2.63, "its_most_changed_bonds_free_and_adsorbed_ang": {"Mo–O": [[1.675, 1.693], [1.675, 1.673]], "Mo–Cl": [[2.249, 2.256], [2.249, 2.256]]}, "largest_move_in_the_slab_but_for_H_ang": {"Au": 0.02}, "shortest_distance_to_its_periodic_images_ang": 7.84}, "parts_of_the_energy_eV": {"straining_the_slab": 0.0, "straining_the_adsorbate": 0.01, "joining_the_two_in_those_shapes": -0.67}, "rVV10's_term_within_the_whole_eV": -0.43, "bader_charges_e": {"net_on_the_adsorbate's_atoms": -0.08, "at_its_closest_bonds_before_and_after": {"adsorbate O (which had bonds to 1 Mo)": [-0.75, -0.8], "surface Au": [-0.03, 0.05]}}, "dipole_of_the_free_adsorbate_debye": 1.22, "work_function_clean_and_covered_eV": [5.26, 5.22], "d_band_centre_of_the_clean_site_from_the_fermi_level_eV": {"Au": -3.66}, "vibrations": {"about": "Harmonic and unscaled. The slab is fixed. Modes against the surface are rough, and those under 100 cm⁻¹ aren't listed.", "free_per_cm": [1036, 1007, 458, 440, 344, 240, 207, 177, 117], "adsorbed_per_cm": [1025, 949, 442, 407, 331, 239, 206, 162, 106], "change_of_zero_point_energy_on_adsorption_eV": 0.0}, "other_relaxed_structures": [{"binding": "Its Mo is bonded to 1 Au of the surface; 1 of its Cl is bonded to 1 Au of the surface.", "closest_bonds": ["adsorbate Mo (which had bonds to 2 Cl and 2 O) to surface Au, 2.70 Å", "adsorbate Cl (which had bonds to 1 Mo) to surface Au, 2.50 Å"], "energy_from_the_same_zero_eV": -0.4}], "structure": {"about": "In Å, from the slab's nearest atom, with z along the outward normal.", "cell_ang": [[11.597, 0.0, 0.0], [-5.799, 10.044, 0.0], [0.0, 0.0, 28.0]], "adsorbate": ["Mo 0.05 1.43 3.59", "O -0.01 0.04 2.63", "O 0.02 0.94 5.19", "Cl -1.76 2.71 3.20", "Cl 2.00 2.51 3.21"], "nearest_atoms_of_the_slab": ["Au 0.00 0.00 0.00", "Au -1.45 2.53 -0.01", "Au 1.45 2.53 -0.01", "Au -2.91 0.01 0.00", "Au -1.45 -2.51 0.00", "Au 2.91 0.01 0.00", "Au 1.46 -2.51 0.00", "Au 4.35 2.52 0.00", "Au -2.90 5.04 0.01", "Au -4.35 2.52 0.00"]}}, "as_the_other_functionals_relaxed_it": {"rev-vdW-DF2": {"lattice_longer_by_percent": 0.8, "binding": "No atom of it is within bonding distance of the surface, and it has no ordinary hydrogen bond.", "distance_from_its_O_to_Au_ang": 2.75}, "vdW-DF2": {"lattice_longer_by_percent": 6.2, "binding": "No atom of it is within bonding distance of the surface, and it has no ordinary hydrogen bond.", "distance_from_its_O_to_Au_ang": 2.93}}, "orbital_levels_from_the_vacuum_eV": {"about": "An empty level within 1.2 eV of the vacuum is left out.", "r²SCAN+rVV10": {"free_adsorbate": {"highest_filled": -8.68, "lowest_empty": -4.51}}}, "runs_below": "They are those on the slab with its adsorbate, and any that ran out of memory. The references' had like inputs, and are left out with their warnings. The first steps were stopped after six on purpose, which the DFT code can call a failure.", "run_times": ["relaxations with a learned potential, and not DFT (69 atoms): 12 s on one shared H100.", "search for poses with the learned potential PET-MAD-S 1.6.0 and D3 (69 atoms): 472 s on 16 vCPUs (Intel Xeon).", "r²SCAN+rVV10 first steps from several poses in the DFT code, 3 runs (69 atoms): 819 to 1,644 s each on 8 vCPUs (AMD EPYC, Intel Xeon).", "r²SCAN+rVV10 relaxation, 4 runs (69 atoms): 76 to 288 s each on 8 vCPUs (AMD EPYC).", "r²SCAN+rVV10 forces at displaced structures, for vibrations, in the DFT code (69 atoms): 5,543 s on 8 vCPUs (Intel Xeon).", "r²SCAN+rVV10 single point (69 atoms): 678 s on 32 vCPUs (AMD EPYC).", "r²SCAN+rVV10 single point, 2 runs (69 atoms): 267 to 703 s each on 16 vCPUs (AMD EPYC, Intel Xeon).", "rev-vdW-DF2 relaxation (69 atoms): 326 s on 8 vCPUs (AMD EPYC).", "rev-vdW-DF2 single point (69 atoms): 144 s on 16 vCPUs (AMD EPYC).", "vdW-DF2 relaxation (69 atoms): 858 s on 8 vCPUs (Intel Xeon).", "vdW-DF2 single point (69 atoms): 310 s on 16 vCPUs (Intel Xeon)."]}